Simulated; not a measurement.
{"formula": "Cu4Zn3", "space_group": "R-3", "property": "optical response and colour of a metal", "method": {"name": "r²SCAN", "program": "dft", "known_error": "In our tests on 21 metals, its reflectance near 633 nm missed the measured one by 4 percentage points in the median, but by 19 to 28 in copper, TiN and AuAl₂, and in an earlier test by 38 in VN."}, "notes": ["The spectrum is that of independent particles, without local fields or spin–orbit coupling. The free electrons' damping isn't calculated, but taken as 0.1 eV. The transitions between bands are smeared by 0.1 eV, and their lifetimes, which would smooth peaks and dips, are left out.", "A reflectance is a flat surface's at normal incidence, and the colour is that of its mirror reflection in daylight. They and ε are means over polarisations. The film is free-standing and has that mean ε, and the sunlight is AM1.5G. The sphere is far smaller than the wavelength, and a value for a range is a mean over photon energy. The dip is the lowest clear local minimum from 390 to 750 nm, and its place is only rough.", "r²SCAN puts the filled d bands of Cu too high, so any transitions from them begin too low, in a true metal by some tenths of an eV.", "The lowest plasmon is taken as the first energy at which ε₁ rises through zero with an ε₂ under 2, or under 5 if that zero is sharp. The strongest peak of energy loss can lie far higher."], "values": {"unscreened_plasma_energy_of_free_electrons_eV": 9.24, "polarisation_of_plasmon_and_onset": "none, as they are those of the mean ε", "lowest_plasmon_eV": 2.71, "interband_onset_eV": null, "width_of_clear_window_above_plasmon_eV": 0.0, "reflectance_percent": {"450 nm": 21, "550 nm": 91, "633 nm": 95, "650 nm": 95}, "permittivity_at_633_nm": {"ε1": -17, "ε2": 1.8}, "dip_in_reflectance": {"wavelength_nm": 450, "reflectance_percent": 21}, "interband_ε2": {"0.5 eV": 10, "0.75 eV": 3.1, "1 eV": 1.6, "1.25 eV": 1.0, "1.5 eV": 0.79, "2 eV": 0.64, "3 eV": 8.7, "5 eV": 5.5}, "plasmonic_quality_−ε1/ε2_at_633_nm": 9.3, "colour_CIELAB": {"L*": 95, "a*": -12, "b*": 51, "C*": 52}, "sunlight_absorbed_by_an_opaque_piece_percent": 15, "daylight_through_a_10_nm_film_percent": 63, "width_of_hyperbolic_range_eV": 0.0, "absorption_of_a_small_sphere_in_water_um2_per_um3": {"400 to 700 nm": 32, "700 to 1350 nm": 0.44}, "mean_interband_ε2_from_800_to_2500_nm": 2.5}, "structure": {"cell": {"a": 10.878, "c": 5.038}, "sites": [["Cu", "3a", 0, 0, 0], ["Cu", "3b", 0, 0, 0.5], ["Cu", "18f", 0.047, 0.2373, 0.1651], ["Zn", "18f", 0.0468, 0.2364, 0.6678]], "relaxed_in": "r²SCAN", "starting_structure": "a calculated one from the Alexandria database"}, "ground_state": {"method": "r²SCAN", "program": "dft", "energy_above_hull_meV_per_atom": 9, "magnetic_order": "none"}, "notes_on_the_results": {"notes": ["The free electrons' plasma energy is 9.24 eV (9.3 across c and 9.2 along c). With the transitions between bands, the lowest plasmon lies at 2.71 eV, where the mean ε₁ rises through zero and ε₂, with the free electrons' part, is 3.0. With such a loss a zero counts only if its width is under a fifth of its energy, and this one's width is 0.27 eV, which depends on the assumed damping. By axis, the lowest plasmons are: 2.71 eV across c and 2.72 eV along c.", "Up to 8 eV, the mean ε₂ of the transitions between bands has a local peak of 11 at 3.4 eV. It is already over 1 at 0.3 eV, the lowest energy that is looked at, so no onset is given. But it falls under 1 higher up. Counting only energies below 5 eV, it stays there longest from 1.29 eV, and that stretch ends at 2.36 eV. It is over 1 at the plasmon, so no clear window, in which it would stay under 1, opens there.", "Between 0.5 and 5 eV, a small sphere of it in water absorbs with its most prominent peak at 2.53 eV, where its cross-section for each volume is 132 μm² per μm³ and ε is −3.7 + 2.0i. The sphere's plasmon needs ε₁ near −3.5 and a small ε₂."]}, "run_times": {"this_property": ["r²SCAN single point with independent-particle optics (14 atoms, 432 k-points, 171 bands, k·p interpolation between the k-points): 45 s on 16 vCPUs (AMD EPYC)."]}}